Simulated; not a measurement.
{"kind": "a ferroelectric domain wall's energy and its barrier to moving", "material": "ZrO₂", "phase": "the polar orthorhombic phase (Pca2₁), with its long axis a, its polar and spacer layers of oxygen stacked along b, and its polar axis c. Its non-polar parent is taken as the cubic fluorite", "condition": "a bulk crystal strained across its polar axis, by 0% along a and −3% along b, with c relaxed, as in a film", "wall": "180° wall on (010), with the tetragonal pattern reversed and the polar layers in register, which is locally Pbca", "domains": "B is A under the operation (a,b,−c) about a cation's site of the cubic fluorite. The tetragonal pattern is the oxygen columns' alternating shift along a.", "route": "As the wall moves, the threefold oxygens pass through the cations' plane, into the next tetrahedron along c. A layer that is half switched shears towards the monoclinic phase, and isn't counted as a form of this wall.", "method": "Plane-wave PAW DFT at 0 K, with no applied field and no zero-point energy, in our DFT code, whose builds are named with the runs below. The main method is r²SCAN+rVV10, on whose forces the structures were relaxed. The periodic cell has 132 sites and two walls, and is 54 Å long. Its first two vectors are the single domain's, and its third was free, under that domain's own stress, so that the energies are enthalpies. The two domains were joined at a plane and relaxed, from 1 start. The learned potential PET-MAD then relaxed 15 shaken or shifted copies of one wall, and found no other low form that passed our tests, which bar a sheared one. The step is a climbing elastic band of 7 images, on which one wall moves by 4.91 Å to its next like place, everywhere at once. PET-MAD relaxed 4 starting paths, and DFT 1 of them, with steps that the potential proposed. The barrier counts from the wall's own form, and a band can pass a monoclinic layer that lies lower than its images show. For those starts and steps, a rough term for long-range electric fields was added to the potential. All that was done again in r²SCAN and PBEsol, each from its own relaxed crystal. The values in LDA and HSE06 are single points on the main method's structures, stretched to each one's own lattice, which tend to agree better than separate relaxations would. Our DFT code's energies are on a 4×4×1 k-mesh through Γ, where the relaxations had it shifted, at a cutoff of 540 eV (510 in HSE06). Its search for lower electronic states was on for each of those points, which were closed shells, without spin. A real wall moves far more easily, by small nuclei and with the help of heat.", "numerical_checks": "In a few early wurtzites and PbTiO₃, VASP's wall energies and barriers on the same structures lay within 3% of these. In 19 walls a search three times as wide changed no energy by over 0.1%, and lowered no barrier by over 3.4 mJ/m² (7%). In short cells of 17 wurtzites and PbTiO₃ the RPA's wall energies lay 3 to 14% over r²SCAN's, and its barriers within 9%. In AgI, CuI and CuBr its energies were 25 to 290% higher, and its barriers up to 41%. In nine fluorites its energies lay within 3%, but for the Pbca wall's, which were about 10 mJ/m² (35 to 71%) lower, and its barriers were up to 54% higher. In longer cells GaN's values moved by under 1%, and the energy and barrier of PbTiO₃'s 90° wall by 1.5 and 11%.", "series": ["The 180° wall on (010), with the tetragonal pattern reversed and the polar layers in register, which is locally Pbca, moving so that the threefold oxygens pass through the cations' plane, into the next tetrahedron along c, in bulk ZrO₂ that is strained across its polar axis, changing the strain along b"], "lab_check": "No measured wall energy, barrier or binding energy was found for HfO₂ or ZrO₂, so these values are unchecked. Of the first twelve 180° walls calculated in Hf₀.₅Zr₀.₅O₂, the main method's lowest is the one that is locally Pbca, which is the one that has been imaged (PMC8814215). That is a weak test, since earlier calculations agree. A preprint's line scans find more La at two of HfO₂'s walls than in the domains (arXiv:2603.15041), and our mark, set beforehand, was that La paired with a vacancy binds by over 0.05 eV at more than half of the walls. It does so at four of the six that were calculated, one of them by only 0.07 eV, and the other two give no binding, since the vacancy hops. That too is weak, as it tests only a sign, and our rule for telling a hop was settled after those runs.", "doubts": ["Some of these results are doubtful; see the notes after them."], "wall_energy_mJ_per_m2": {"r²SCAN+rVV10": -62.6, "r²SCAN": -51.3, "PBEsol": -54.1, "LDA": -62.2, "HSE06": -44.0}, "barrier_to_one_step_mJ_per_m2": {"r²SCAN+rVV10": 133.1, "r²SCAN": 138.0, "PBEsol": 135.8, "LDA": 151.4, "HSE06": 165.5}, "agreement": "The methods agree on the sign of the wall's energy, and span 30% of the largest value. The methods agree on the sign of the barrier, and span 20% of the largest value.", "frame": "The wall lies in the xy plane, with the domain A above it and B below, and a step moves it upwards, so that B grows. From the non-polar parent, A's cations are shifted against its anions towards +x, and B's towards −x, and at a 90° wall both towards +z as well. A row is a line of atoms along x.", "in_r²SCAN+rVV10": {"single_domain": {"lattice_Å": {"a": 5.271, "b": 4.909, "c": 5.136}, "tensile_stress_GPa": {"a": -3.7, "b": -10.0, "c": 0.0}, "change_of_polarisation_as_the_wall_passes_by_Berry_phases_µC_per_cm2": 126.9}, "expansion_across_the_wall_pm": -5, "offset_of_A's_cation_lattice_from_B's_along_x_and_y_pm": [-9, 0], "rows_across_the_wall": {"columns": "element, height above the wall (Å), shift along x (Å) from the middle of its four cations in the cubic parent", "rows": ["O -7.4 0.632", "O -7.4 0.634", "O -4.9 -0.006", "O -4.9 -0.007", "O -2.5 0.657", "O -2.5 0.671", "O 0.0 0.015", "O 0.0 -0.015", "O 2.5 -0.671", "O 2.5 -0.657", "O 4.9 0.007", "O 4.9 0.006", "O 7.4 -0.634", "O 7.4 -0.632"]}, "bonds_and_charges": {"about": "An ion's neighbours are the counter-ions within 1.27 times the mean of its three shortest bonds.", "in_a_domain": {"O": {"least_and_most_Bader_charge": [-1.35, -1.34]}, "Zr": {"ions_by_number_of_neighbours": {"7": 4}, "shortest_mean_longest_bond_Å": [2.013, 2.149, 2.222], "least_and_most_Bader_charge": [2.69, 2.69]}}, "within_2.9_Å_of_the_wall": {"O": {"least_and_most_Bader_charge": [-1.35, -1.33]}, "Zr": {"ions_by_number_of_neighbours": {"7": 4}, "shortest_mean_longest_bond_Å": [2.013, 2.147, 2.215], "least_and_most_Bader_charge": [2.68, 2.68]}}, "the_same_at_the_top_of_the_step": {"Zr": {"ions_by_number_of_neighbours": {"6": 2, "7": 4}, "shortest_mean_longest_bond_Å": [1.99, 2.136, 2.238], "least_and_most_Bader_charge": [2.67, 2.68]}, "O": {"least_and_most_Bader_charge": [-1.35, -1.33]}}}, "step": {"wall's_area_in_the_cell_Å2": 27.1, "images'_energies_meV": [0, 79, 225, 99, 57, 224, 159, 37, 0], "share_of_the_step's_dipole_by_formal_charges": [0.0, 0.09, 0.27, 0.44, 0.55, 0.73, 0.84, 0.95, 1.0], "furthest_move": "O, by 1.13 Å", "order": "The cell's 2 moving rows go partly out of step.", "field_that_would_tilt_every_image_below_the_start_to_first_order_MV_per_cm": 8.1}}, "in_r²SCAN": {"lattice_Å": {"a": 5.286, "b": 4.92, "c": 5.15}, "tensile_stress_GPa": {"a": -3.5, "b": -10.0, "c": 0.0}, "change_of_polarisation_as_the_wall_passes_by_Berry_phases_µC_per_cm2": 129.9}, "in_PBEsol": {"lattice_Å": {"a": 5.256, "b": 4.899, "c": 5.125}, "tensile_stress_GPa": {"a": -3.6, "b": -9.6, "c": 0.0}, "change_of_polarisation_as_the_wall_passes_by_Berry_phases_µC_per_cm2": 127.3}, "band_edges": {"about": "On the k-mesh, with the potentials lined up in the middles of the domains.", "r²SCAN+rVV10": {"gap_of_a_single_domain_eV": 4.335, "gap_of_the_cell_with_walls_eV": 4.307, "shifts_of_its_valence_and_conduction_edges_eV": [-0.01, -0.04]}, "HSE06": {"gap_of_a_single_domain_eV": 5.451, "gap_of_the_cell_with_walls_eV": 5.423, "shifts_of_its_valence_and_conduction_edges_eV": [-0.01, -0.04]}}, "structure_in_r²SCAN+rVV10": {"about": "The atoms within 5.5 Å of the plane where the domains were joined, in Å.", "cell": [[5.136, 0.0, 0.0], [0.0, 5.271, 0.0], [0.0, 0.0, 53.898]], "atoms": ["O 1.324 1.381 -4.662", "O 3.892 1.255 -4.662", "O 1.324 4.020 -5.120", "O 3.892 3.888 -5.120", "Zr 0.048 2.816 -3.766", "Zr 2.616 -0.181 -3.766", "O -0.587 1.985 -2.039", "O 1.981 0.650 -2.039", "O -0.573 4.618 -2.843", "O 1.995 3.289 -2.844", "Zr 0.032 0.185 -1.116", "Zr 2.600 2.451 -1.116", "O 1.302 1.386 0.243", "O 3.871 1.249 0.243", "O 1.272 3.885 -0.249", "O 3.840 4.022 -0.249", "Zr -0.026 2.820 1.110", "Zr 2.542 -0.185 1.110", "O 0.579 1.982 2.838", "O 3.147 0.653 2.838", "O 0.593 4.621 2.033", "O 3.161 3.286 2.033", "Zr -0.042 0.180 3.761", "Zr 2.526 2.455 3.761", "O 1.251 1.251 5.114", "O 3.819 1.384 5.114", "O 1.250 3.890 4.657", "O 3.818 4.017 4.657"]}, "notes_on_the_results": {"doubts": ["In r²SCAN: The band passes a form that lies at least 31 meV below both its ends (12% of its height), which the values leave out."]}, "run_times": ["r²SCAN+rVV10 relaxation of the unit cell in our DFT code, with starts or steps proposed by the learned potential PET-MAD, and its Berry phases, 2 runs (12 atoms): 42 to 179 s each on 8 vCPUs (AMD EPYC, Intel Xeon).", "r²SCAN+rVV10 relaxations and elastic bands of a clean wall in our DFT code, with starts or steps proposed by the learned potential PET-MAD and a rough term for long-range fields (132 atoms): 3,261 s on 16 vCPUs (Intel Xeon).", "r²SCAN+rVV10 single points in our DFT code, with a search for lower electronic states (132 atoms): 1,086 s on 16 vCPUs (Intel Xeon).", "LDA relaxation of the unit cell in our DFT code, with starts or steps proposed by the learned potential PET-MAD, and its Berry phases, 2 runs (12 atoms): 42 to 48 s each on 8 vCPUs (AMD EPYC).", "LDA single points in our DFT code, with a search for lower electronic states (132 atoms): 146 s on 16 vCPUs (AMD EPYC).", "HSE06 relaxation of the unit cell in our DFT code, with starts or steps proposed by the learned potential PET-MAD, 2 runs (12 atoms): 51 to 54 s each on 8 vCPUs (AMD EPYC).", "HSE06 single points in our DFT code, with a search for lower electronic states (132 atoms): 5,882 s on 32 vCPUs (Intel Xeon).", "r²SCAN relaxation of the unit cell in our DFT code, with starts or steps proposed by the learned potential PET-MAD, and its Berry phases, 2 runs (12 atoms): 49 to 162 s each on 8 vCPUs (AMD EPYC, Intel Xeon).", "r²SCAN relaxations and elastic bands of a clean wall in our DFT code, with starts or steps proposed by the learned potential PET-MAD and a rough term for long-range fields (132 atoms): 6,243 s on 16 vCPUs (Intel Xeon).", "r²SCAN single points in our DFT code, with a search for lower electronic states (132 atoms): 2,227 s on 16 vCPUs (Intel Xeon).", "PBEsol relaxation of the unit cell in our DFT code, with starts or steps proposed by the learned potential PET-MAD, and its Berry phases, 2 runs (12 atoms): 51 to 200 s each on 8 vCPUs (AMD EPYC, Intel Xeon).", "PBEsol relaxations and elastic bands of a clean wall in our DFT code, with starts or steps proposed by the learned potential PET-MAD and a rough term for long-range fields (132 atoms): 3,809 s on 16 vCPUs (Intel Xeon).", "PBEsol single points in our DFT code, with a search for lower electronic states (132 atoms): 508 s on 16 vCPUs (Intel Xeon)."]}